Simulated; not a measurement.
{"formula": "ZrNbGe", "space_group": "P4/nmm", "property": "optical response and colour of a metal", "method": {"name": "r²SCAN", "program": "dft", "known_error": "In our tests on 21 metals, its reflectance near 633 nm missed the measured one by 4 percentage points in the median, but by 19 to 28 in copper, TiN and AuAl₂, and in an earlier test by 38 in VN."}, "notes": ["The spectrum is that of independent particles, without local fields or spin–orbit coupling. The free electrons' damping isn't calculated, but taken as 0.1 eV. The transitions between bands are smeared by 0.1 eV, and their lifetimes, which would smooth peaks and dips, are left out.", "A reflectance is a flat surface's at normal incidence, and the colour is that of its mirror reflection in daylight. They and ε are means over polarisations. The film is free-standing and has that mean ε, and the sunlight is AM1.5G. The sphere is far smaller than the wavelength, and a value for a range is a mean over photon energy. The dip is the lowest clear local minimum from 390 to 750 nm, and its place is only rough.", "The lowest plasmon is taken as the first energy at which ε₁ rises through zero with an ε₂ under 2, or under 5 if that zero is sharp. The strongest peak of energy loss can lie far higher. Over 8 eV ε₁ often grazes zero, so the plasmon can be many eV wide, and another zero could have counted. Its energy hasn't been tested against measurement."], "structure": {"origin_choice": 2, "cell": {"a": 3.85, "c": 7.568}, "sites": [["Zr", "2c", 0.25, 0.25, 0.3629], ["Nb", "2a", 0.75, 0.25, 0], ["Ge", "2c", 0.25, 0.25, 0.7372]], "relaxed_in": "r²SCAN", "starting_structure": "a calculated one from the Alexandria database"}, "values": {"unscreened_plasma_energy_of_free_electrons_eV": 4.19, "least_unscreened_plasma_energy_over_polarisations_eV": 2.74, "polarisation_of_plasmon_and_onset": "across c", "lowest_plasmon_eV": 18.06, "interband_onset_eV": null, "reflectance_percent": {"450 nm": 53, "550 nm": 50, "633 nm": 50, "650 nm": 51}, "permittivity_at_633_nm": {"ε1": 3.0, "ε2": 19}, "dip_in_reflectance": {"wavelength_nm": 600, "reflectance_percent": 49}, "interband_ε2": {"0.5 eV": 44, "0.75 eV": 37, "1 eV": 33, "1.25 eV": 31, "1.5 eV": 24, "2 eV": 18, "3 eV": 19, "5 eV": 8.5}, "colour_CIELAB": {"L*": 76, "a*": -1, "b*": -2, "C*": 2}, "sunlight_absorbed_by_an_opaque_piece_percent": 44, "daylight_through_a_10_nm_film_percent": 23, "width_of_hyperbolic_range_eV": 0.0, "absorption_of_a_small_sphere_in_water_um2_per_um3": {"400 to 700 nm": 12, "700 to 1350 nm": 5.2}, "mean_interband_ε2_from_800_to_2500_nm": 33}, "ground_state": {"method": "r²SCAN", "program": "dft", "energy_above_hull_meV_per_atom": 12, "magnetic_order": "none"}, "notes_on_the_results": {"notes": ["The free electrons' plasma energy is 4.19 eV (4.8 across c and 2.7 along c). The plasmon is given for light polarised across c, where the crystal conducts best. That polarisation's ε₁ first rises through zero at 1.40 eV, but with an ε₂ of 22 that is too damped to count as a plasmon. The lowest zero that is sharp, or has little loss, is the plasmon at 18.06 eV.", "Up to 8 eV, the mean ε₂ of the transitions between bands has a local peak of 12 at 7.0 eV. For light polarised across c, the ε₂ of the transitions between bands is already over 1 at 0.3 eV, the lowest energy that is looked at, so no onset is given. A clear window, in which it stays under 1 just above the plasmon, is looked for only where the plasmon lies under 5 eV.", "At 633 nm, by axis, ε is 4.7 + 17i across c and −0.34 + 24i along c. Depending on the polarisation, it reflects 47% across c and 57% along c, a contrast of 10 points.", "The absorption of a small sphere of it in water has no strong, clear peak between 0.5 and 5 eV, but rises to 53 μm² per μm³ by 5 eV. The sphere's plasmon needs ε₁ near −3.5 and a small ε₂.", "From 0.49 eV to 1.40 eV, ε₁ is negative for one polarisation and positive for another, and that is the widest of several such stretches. But to count as hyperbolic it has to be larger in size than ε₂ in both, and no such range is 0.05 eV wide. Within that stretch it comes nearest at 0.75 eV, where ε is −13 + 42i across c and 11 + 39i along c.", "The remaining notes are on the crystal's structure and ground state.", "The crystal lies 12 meV per atom above another structure of this formula, one built by analogy with a form of ZrVGe, in space group I4/mmm."]}, "run_times": {"this_property": ["r²SCAN single point with independent-particle optics (6 atoms, 512 k-points, 94 bands, k·p interpolation between the k-points): 96 s on 4 vCPUs (Intel Xeon)."]}}